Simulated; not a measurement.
{"formula": "Nd2Mn3Cu9As7", "space_group": "P-6", "property": "Bader charges", "method": {"name": "r²SCAN, with Bader's analysis of the density", "program": "our DFT code", "known_error": "In our tests on ten compounds of lanthanides with 4f in the core, our DFT code's charge on the lanthanide was 0.03 to 0.08 e higher than VASP's, and no other element's differed by more."}, "notes": ["Sites are numbered by element in the order of the structure's list, and are given only where an element's atoms differ by 0.05 e or more.", "A Bader charge is not an oxidation state: in a salt it's usually smaller, and in an alloy it also counts how the atoms share the space.", "Our own script averages the atoms' charges, and gives any maximum of the density on a bond between two like atoms of a non-metal or metalloid to those atoms.", "Electrons between the atoms, as in an electride, count as an atom's unless the density has a maximum there.", "The remaining notes are on the crystal's structure and ground state.", "Nd is calculated as trivalent, with its 4f electrons held in the core, so their moment and levels are left out. Its PAW file is pslibrary's, regenerated with an added f projector that was set by agreement with VASP.", "r²SCAN can give a metal moments that are too large, or that the real one lacks, and can choose the wrong order."], "caution": "The crystal's structure or ground state is in some doubt; see the notes after the results.", "values": {"mean_charges_e": {"Nd": 1.61, "Mn": 0.95, "Cu": 0.12, "As": -1.02}, "charges_of_unlike_sites_e": {"As1": -1.13, "As2": -0.98, "As3": -1.02}, "mean_basin_volumes_Å3": {"Nd": 19.2, "Mn": 12.2, "Cu": 12.9, "As": 20.8}}, "structure": {"cell": {"a": 9.888, "c": 3.972}, "sites": [["Nd", "1a", 0, 0, 0], ["Nd", "1d", "1/3", "2/3", 0.5], ["Mn", "3j", 0.4465, 0.211, 0], ["Cu", "3j", 0.0889, 0.7104, 0], ["Cu", "3k", 0.0407, 0.2849, 0.5], ["Cu", "3k", 0.504, 0.4544, 0.5], ["As", "1f", "2/3", "1/3", 0.5], ["As", "3j", 0.0812, 0.4523, 0], ["As", "3k", 0.2484, 0.2112, 0.5]], "relaxed_in": "r²SCAN", "starting_structure": "a measured one from the Crystallography Open Database"}, "ground_state": {"method": "r²SCAN", "program": "our DFT code", "energy_above_hull_meV_per_atom": 32, "magnetic_order_without_4f_moments": "ferrimagnetic", "kind_of_order_is_decided_in_this_method": false}, "notes_on_the_results": {"notes": ["The remaining notes are on the crystal's structure and ground state.", "The magnetic order is undecided, since the lowest states are too close to rank with confidence.", "A non-collinear magnetic order, of which none was calculated, is likely to be lower.", "In its magnetic order, a distortion shifts atoms by up to 0.03 Å, which is averaged out in the structure that is given."]}, "run_times": {"this_property": ["Our DFT code, r²SCAN single point with Bader charges (21 atoms, 468 k-points, spin-polarised): 5.7 min on 16 vCPUs (AMD EPYC)."]}}